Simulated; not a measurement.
{"formula": "TlAgPuS3", "space_group": "Cmcm", "property": "relaxed structure and formation energy", "method": {"name": "r²SCAN", "program": "dft", "known_error": "On compounds of Pa to Cm in our tests, with or without rVV10, it missed over 50 measured formation enthalpies by 0.07 to 0.08 eV per atom and 147 volumes by 2.2% on average."}, "notes": ["A learned potential took the relaxation's first steps, and DFT finished it. No distortion of lower symmetry was looked for, except any that an order of spins or orbitals brings, so the crystal may be unstable against one.", "The values with spin–orbit coupling rest on a further run, with no atom moved and the spins started along c. All the others leave it out. With Pa to Cm we haven't tested the coupling's effect on the formation energy against measurement, and it can differ much between functionals and between programs.", "The hull is built from a list of measured and predicted phases of these elements, in the same method. Most of those were relaxed by a learned potential and then loosely by DFT, which in a few left the potential's cell as it was.", "In our tests the cohesive energies of 22 transition metals missed by 0.4 eV per atom on average, and a compound carries its elements' errors in proportion.", "In our tests the cohesive energies of Th to Cm missed by up to 1 eV per atom.", "Without spin–orbit coupling, which lowers free atoms of Tl, Pb, Bi and Po, the cohesive energy is too high.", "The density takes Pu's mass number as 244.", "A label such as S1 counts that element's sites, in the structure's order.", "Our list of phases has no other structure of this formula, so none was compared.", "A partly filled 5f shell has several states in r²SCAN, and a calculation can end in one that is up to 0.1 eV per atom above the lowest, with another gap and another ranking of the magnetic orders.", "The moments on plutonium are the spins alone, without the orbital moment, which opposes the spin and is usually as large or larger. The real moments on plutonium, and their order, may be quite different, or they may vanish. With five 5f electrons plutonium's real moment is about 1 μB at most, and with six it is zero, so a larger spin here doesn't mean a larger real moment.", "Plutonium has no stable isotope, so this crystal is radioactive.", "r²SCAN can choose the wrong magnetic order, or give one to a crystal that really has none."], "caution": "Some of these results are doubtful; see the notes after them.", "values": {"formation_energy_eV_per_atom": -1.116, "energy_above_hull_meV_per_atom": 0, "cohesive_energy_eV_per_atom": 3.96, "band_gap_eV": 0.29, "gap_is_direct": false, "least_direct_gap_eV": 0.64, "density_g_per_cm3": 7.24, "volume_Å3_per_atom": 24.94, "magnetic_order": "ferromagnetic", "kind_of_order_is_decided_in_this_method": false, "net_moment_μB_per_formula_unit": 4.0, "formation_energy_with_spin_orbit_eV_per_atom": -1.095, "band_gap_with_spin_orbit_eV": 0.28, "dimensions_of_bonding": 3, "is_polar": false, "nearest_neighbours_Å": {"Ag–S": 2.46, "Pu–S": 2.71, "Tl–S": 3.15}, "neighbours": {"Tl": "8 S (2 at 3.15, 2 at 3.29 and 4 at 3.69 Å) and 2 Ag at 3.51 Å", "Ag": "4 S (2 at 2.46 and 2 at 2.63 Å), 4 Pu at 3.47 Å and 2 Tl at 3.51 Å", "Pu": "6 S (4 at 2.71 and 2 at 2.75 Å) [PuS₆ octahedron, angles 82 to 98°]", "S1": "2 Ag at 2.63 Å, 2 Pu at 2.75 Å and 2 Tl at 3.15 Å", "S2": "1 Ag at 2.46 Å, 2 Pu at 2.71 Å and 3 Tl (1 at 3.29 and 2 at 3.69 Å)"}, "lowest_mixture_of_other_formulas": [{"formula": "TlAg5S3", "space_group": "P6_3/mcm", "share_of_atoms": 0.3, "formation_energy_eV_per_atom": -0.2, "structure_is_from": "our own calculations"}, {"formula": "Pu3S5", "space_group": "Pnma", "share_of_atoms": 0.256, "formation_energy_eV_per_atom": -2.052, "structure_is_by_analogy": true}, {"formula": "Tl4PuS4", "space_group": "C2/m", "share_of_atoms": 0.252, "formation_energy_eV_per_atom": -0.956, "structure_is_from": "Alexandria"}, {"formula": "TlPu2S6", "space_group": "Immm", "share_of_atoms": 0.192, "formation_energy_eV_per_atom": -1.36, "structure_is_by_analogy": true}], "energy_above_that_mixture_meV_per_atom": -29}, "structure": {"cell": {"a": 4.103, "b": 13.778, "c": 10.589}, "sites": [["Tl", "4c", 0, 0.2727, 0.25], ["Ag", "4c", 0, 0.5657, 0.25], ["Pu", "4a", 0, 0, 0], ["S", "4c", 0, 0.9461, 0.25], ["S", "8f", 0, 0.3734, 0.5318]], "relaxed_in": "r²SCAN", "before_relaxation": {"source": "a calculated one from the Open Quantum Materials Database", "space_group": "Cmcm", "cell": {"a": 4.089, "b": 13.915, "c": 10.451}, "sites": [["Tl", "4c", 0, 0.2648, 0.25], ["Ag", "4c", 0, 0.5537, 0.25], ["Pu", "4a", 0, 0, 0], ["S", "4c", 0, 0.9391, 0.25], ["S", "8f", 0, 0.3749, 0.5334]]}}, "notes_on_the_results": {"notes": ["Through its 8 S, Tl shares faces with 2 Tl, edges with 4 Tl, 3 Ag and 6 Pu, and corners with 4 Ag and 4 Pu. Through its 4 S, Ag shares edges with 3 Tl and 4 Pu, and corners with 4 Tl and 2 Ag (Ag–S–Ag 102°). Through its 6 S, Pu shares edges with 6 Tl, 4 Ag and 2 Pu, and corners with 4 Tl and 2 Pu (Pu–S–Pu 149°).", "The formation energy is relative to hcp Tl, fcc Ag, distorted δ-Pu (not its usual form, antiferromagnetic in r²SCAN, unlike the real metal) and orthorhombic S₈.", "The relaxed crystal is itself among the listed phases, one from OQMD.", "The magnetic order is undecided, since the lowest states are too close to rank with confidence.", "The gap depends on the order: in r²SCAN and on the same k-points, another state, with opposed spins and no net moment, has a gap that is 0.05 eV wider.", "The band gap is indirect, from Γ to a point near k = (0.44, 1, 0). Both edges of the gap belong to the majority spin. The least direct gap within one spin lies at a point near k = (0.38, 0.99, 0.01). r²SCAN puts the filled 5f levels of plutonium too high and the empty ones too low, so the real gap may be much wider than r²SCAN's. Here k is in the reciprocal axes of the conventional cell.", "Spin–orbit coupling changes the gap by at most a third, and on average narrows the direct gaps by under a third of the least one, so the bands are taken not to be inverted by it."]}, "run_times": {"relaxation_and_ground_state": ["The learned potential PET-OMat, first guess at the structure, which DFT may not use (12 atoms): 9 s on 4 vCPUs (AMD EPYC).", "r²SCAN single point, 3 runs (12 atoms, spin-polarised): from 65 s (48 k-points) to 97 s (96 k-points, light settings) on 4 vCPUs (Intel Xeon), summing to 3.9 min.", "r²SCAN single point, 9 runs (spin-polarised): from 16 s (24 atoms, 40 k-points, light settings) to 78 s (24 atoms, 48 k-points, light settings) on 16 vCPUs, summing to 6.2 min.", "r²SCAN relaxation, 3 runs (spin-polarised): from 64 s (12 atoms, 144 k-points, 2 steps) to 3.3 min (12 atoms, 80 k-points, 13 steps) on 16 vCPUs, summing to 5.8 min.", "r²SCAN single point with band energies, 4 runs (12 atoms, 144 k-points, spin-polarised): from 22 s (bands at 43 k-points) to 65 s (bands at 100 k-points) on 16 vCPUs, summing to 2.8 min.", "r²SCAN single point with band energies (12 atoms, 48 k-points, bands at 18 k-points, spin-polarised): 86 s on 4 vCPUs (Intel Xeon).", "r²SCAN+SOC single point with band energies, 2 runs (12 atoms, 48 k-points): 90 s (bands at 18 k-points) and 4.7 min (with a search for the band edges over many further k-points) on 16 vCPUs (AMD EPYC).", "Together these used 6.0 vCPU-hours."]}}